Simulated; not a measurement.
{"formula": "C8H4N8Tl2", "space_group": "C2/c", "property": "refractive index and optical absorption", "method": {"name": "r²SCAN+rVV10 by independent particles, moved to HSE06's gap, without excitons, local fields, phonons or spin–orbit coupling", "program": "dft", "known_error": "In our tests on 54 crystals with direct gaps over 1.2 eV, it missed the refractive index measured below the gap by 3% on average, while Abbe numbers were about a quarter too high, and absorption near the edge was often only half the measured."}, "notes": ["Local fields, which are strong in a molecule or a molecular ion, would lower the index most along its bonds, and can halve the birefringence. If p, d or f levels of Tl form a band edge, spin–orbit coupling mixes them, which can shrink the spread between polarisations.", "The onsets share the error of HSE06's gap. In our tests on 150 semiconductors to which it gave 1 to 4 eV, HSE06 missed the measured gap by 0.3 eV on average, and was up to about 1 eV too narrow in ionic ones.", "Coordinates of k are in the reciprocal axes of the conventional cell.", "The remaining notes are on the crystal's structure and ground state.", "The gap in r²SCAN+rVV10 is typically 20 to 30% too narrow, by our tests.", "With spin–orbit coupling a gap in r²SCAN+rVV10 is usually too narrow, so it needn't be nearer the real one than the gap without."], "caution": "Some of these results are doubtful; see the notes after them.", "values": {"refractive_index_at_long_wavelengths": 2.03, "electronic_permittivity": 4.13, "refractive_index_at_589_nm": 2.12, "refractive_index_at_589_nm_by_polarisation": {"along b": 1.85, "at 27° from a": 2.08, "at 54° from c": 2.4}, "birefringence_at_long_wavelengths": 0.448, "birefringence_at_589_nm": 0.546, "abbe_number": 15, "onset_of_direct_absorption_at_1_per_μm_eV": 3.92, "onset_above_band_gap_eV": 0.08, "onset_of_direct_absorption_at_10_per_μm_eV": 3.92, "direct_absorption_at_589_nm_per_μm": 0, "efficiency_of_an_ideal_solar_cell_0.5_μm_thick_by_direct_absorption_percent": 0.1}, "structure": {"cell": {"a": 24.369, "b": 3.806, "c": 12.757, "beta": 116.99}, "sites": [["Tl", "8f", 0.0554, 0.0117, 0.425], ["C", "8f", 0.1404, 0.4086, 0.2906], ["C", "8f", 0.1962, 0.3289, 0.3972], ["C", "8f", 0.2015, 0.4177, 0.5079], ["C", "8f", 0.2455, 0.1598, 0.3906], ["N", "8f", 0.0496, 0.4177, 0.6759], ["N", "8f", 0.0736, 0.4372, 0.112], ["N", "8f", 0.0907, 0.4317, 0.7888], ["N", "8f", 0.1304, 0.325, 0.1813], ["H", "8f", 0.1646, 0.4458, 0.016], ["H", "8f", 0.2419, 0.0867, 0.3056]], "relaxed_in": "r²SCAN+rVV10", "starting_structure": "a measured one from the Crystallography Open Database"}, "ground_state": {"method": "r²SCAN+rVV10", "program": "dft", "energy_above_hull_meV_per_atom": 243, "magnetic_order": "none"}, "notes_on_the_results": {"notes": ["Every transition is moved up by 0.69 eV, which makes the least direct gap 3.92 eV, as in HSE06. The band gap in HSE06 is 3.84 eV, and without phonons nothing is absorbed between the two.", "The transition across r²SCAN+rVV10's least direct gap, at a point near k = (0.7, 0, 0.21), is allowed: its Kane energy 2|p|²/m is 1.80 eV, as a mean over polarisations. Another strong transition lies only 0.05 eV higher, and isn't counted.", "Some polarisation reaches 1 per μm at 3.92 eV, and at 4.15 eV all of them do, a spread of 0.23 eV. The first polarisation lies at 52° from a and the last at 26° from c, 89° apart.", "Up to 11 eV, the mean ε₂, smoothed by 0.1 eV, has peaks of 6.0 at 4.2 eV, 4.4 at 5.4 eV and 4.4 at 6.3 eV.", "Spin–orbit coupling, which is left out, narrows the band gap by 0.15 eV, but hardly changes the least direct one."]}, "run_times": {"this_property": ["HSE06 single point with band energies (44 atoms, 15 k-points, bands at 9 k-points): 53 s on 16 vCPUs (AMD EPYC).", "r²SCAN+rVV10 single point with independent-particle optics, 2 runs (44 atoms, 40 k-points): 22 s (1 k-point for the optics, 66 empty bands) and 4.5 min (119 empty bands, k·p interpolation between the k-points) on 16 vCPUs (AMD EPYC).", "Together these used 91 vCPU-minutes."]}}